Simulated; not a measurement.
{"formula": "CaAgScSe3", "space_group": "P2_1/m", "property": "Bader charges", "method": {"name": "r²SCAN, with Bader's analysis of the density", "program": "our DFT code", "known_error": "In our tests on over 100 crystals, our DFT code's and VASP's mean charges of an element differed by 0.01 e in the median, and by about 0.3 e at most, in perchlorates, where our DFT code's match a calculation with all the electrons."}, "notes": ["Sites are numbered by element in the order of the structure's list, and are given only where an element's atoms differ by 0.05 e or more.", "A Bader charge is not an oxidation state: in a salt it's usually smaller, and in an alloy it also counts how the atoms share the space.", "Our own script averages the atoms' charges, and gives any maximum of the density on a bond between two like atoms of a non-metal or metalloid to those atoms.", "The remaining notes are on the crystal's structure and ground state.", "r²SCAN puts Cu's and Ag's filled d levels too high, so such a compound's gap is typically 0.6 to 1.1 eV too narrow, and can close."], "values": {"mean_charges_e": {"Ag": 0.11, "Ca": 1.53, "Sc": 1.8, "Se": -1.15}, "charges_of_unlike_sites_e": {"Se1": -1.16, "Se2": -1.31, "Se3": -0.98}, "mean_basin_volumes_Å3": {"Ag": 18.8, "Ca": 14.4, "Sc": 10.9, "Se": 31.3}}, "structure": {"cell": {"a": 7.721, "b": 3.967, "c": 9.338, "beta": 105.1}, "sites": [["Ag", "2e", 0.0975, 0.25, 0.0887], ["Ca", "2e", 0.2277, 0.25, 0.7718], ["Sc", "2e", 0.6819, 0.25, 0.6636], ["Se", "2e", 0.0803, 0.25, 0.3604], ["Se", "2e", 0.5696, 0.25, 0.3603], ["Se", "2e", 0.7033, 0.25, 0.9683]], "relaxed_in": "r²SCAN", "starting_structure": "a calculated one from the Open Quantum Materials Database"}, "ground_state": {"method": "r²SCAN", "program": "our DFT code", "energy_above_hull_meV_per_atom": 50, "magnetic_order": "none"}, "run_times": {"this_property": ["Our DFT code, r²SCAN single point with Bader charges (12 atoms, 140 k-points): 38 s on 4 vCPUs (AMD EPYC)."]}}